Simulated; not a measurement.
{"fragment": "Mo(N(CH3)2)2", "formula": "MoC4H12N2", "face": "hexagonal MoSi₂(10-11)", "about": "Part of a network of reactions for the thermal atomic layer deposition of MoSi2 on itself. The slab was cut from the crystal at rev-vdW-DF2's lattice (a = 4.612, c = 6.600 Å), and is 6.8 Å thick, with its lowest 45% of atoms held and Si outermost. In rev-vdW-DF2 it had the lowest surface energy, by only 0.7%, of 24 endings of 6 low-index faces that aren't polar, each in its smallest cell, at chemical potentials midway between those of the film's equilibria with its two neighbouring solids. In rev-vdW-DF2's tests of this slab with Cl, CO and an adatom, a finer k-mesh than the energies' moved an energy of adsorption by up to 0.02 eV (1.5%), a wider cell (where the site was the same) by 0.02 eV (1.3%), and more held layers by 0.03 eV (2.0%), where the percentages are of those energies' mean size. The solid MoSi2 of a cycle's reactions is the usual form, against which this one's static energy is +0.028 eV an atom in rev-vdW-DF2. The film is taken to be this form of the crystal, though it may grow in another, or be amorphous.", "method": "Plane-wave PAW DFT. rev-vdW-DF2 made the structures and vibrations, from starts that learned potentials proposed, and r²SCAN+rVV10, optB88-vdW and RPBE are single points on those structures. optB88-vdW is close kin to rev-vdW-DF2, so their agreement shows little, and RPBE has no dispersion, so it binds large fragments too weakly. A star marks what is adsorbed. Each fragment is alone in its cell on a clean face, where a film that grows is crowded and rough. Energies are electronic, with no zero-point energy unless they say so. The slab is Mo18Si42, with its lowest 27 atoms held, in a cell of 1.07 nm² by 25 Å, with a dipole correction. Its k-mesh is 2×2 shifted for structures and 3×3 for energies, which are extrapolated from a Gaussian smearing of 0.2 eV. Each energy had a search for lower electronic states. rev-vdW-DF2's also tested for a magnet, and the other methods have spin only where it found one. Free molecules and solids were relaxed in rev-vdW-DF2 too, in cells and meshes of their own, and each method has one cutoff for them and the slab. Atoms count as bonded within 1.22 times the sum of their covalent radii plus 0.1 Å, and hollows of different stacking aren't told apart. Wavenumbers are with the slab held still, so by the reduced mass the stretch of a bond to one of its atoms is too low, by up to about half where that atom is much the lighter.", "search": "The learned potential PET-MAD relaxed 112 starts, which were made by docking it at random sites. It then tried 96 changes to the lowest. Another learned potential relaxed 144 more starts. DFT relaxed 5 of the proposed structures.", "known_errors": ["Against 9 binding energies of H, O and small molecules on Ru, Rh and Ir, derived from measurements, the mean absolute error was 0.33 eV (29% of the mean size) in rev-vdW-DF2, 0.49 (43%) in r²SCAN+rVV10, 0.33 (29%) in optB88-vdW and 0.29 (25%) in RPBE. In rev-vdW-DF2, all of them were too strong. RPBE's error is mostly that of NH₃ and two alkanes, which it binds too weakly or not at all. In rev-vdW-DF2, 7 differences between them of over 0.2 eV (0.61 on average) were 25% off, and 100% had the right sign. So rev-vdW-DF2 missed our pass mark (0.2 eV and 25%, with differences under 50% off and 85% right in sign). Trends between faces are barely tested. No measured case had a halogen, a precursor or a large ligand, or was on Mo or a compound.", "In all 26 whole reactions that were checked against tabulated enthalpies (of metal halides, carbonyls and RuO₄), all four methods put the way from the gaseous precursor to the film too far uphill, by a mean 1.6 to 1.9 eV a molecule (47% to 57% of the mean size). Their spread doesn't show this error, and how it's shared among the steps is unknown.", "A random 75 early fragments were searched again, about three times as hard and from another seed. In rev-vdW-DF2 that found a state over 0.1 eV lower (3% of a mean formation energy) in 6 of them, by at most 0.8 eV. The larger ones among them had had about 50 to 65 starts on PET-MAD, where later ones have 112."], "first_starts_that_became_something_else_on_PET-MAD": {"Mo(N(CH3)2)* + N(CH3)2*": 2}, "formation_energy_eV": {"reaction": "Mo(solid) + 4 CH4(g) + 2 NH3(g) → Mo(N(CH3)2)2* + 5 H2(g)", "rev-vdW-DF2": 2.48, "r²SCAN+rVV10": 2.82, "optB88-vdW": 2.31, "RPBE": 4.62, "range": "2.31 eV, 76% of their mean size (0.51 eV without RPBE)", "signs": "agree"}, "in_rev-vdW-DF2": {"bonded": "Mo to 2 Mo and 3 Si; N to 1 Si", "bonds_to_the_slab_Å": {"Mo1–Si(s)": [2.58, 2.66, 2.89], "Mo1–Mo(s)": [2.59, 2.76], "N15–Si(s)": [1.91]}, "own_bonds_Å": {"Mo1–N6": 1.95, "C2–N6": 1.46, "N6–C7": 1.45, "Mo1–N15": 2.25, "C11–N15": 1.48, "N15–C16": 1.48}, "bader_charge_e": -0.09, "bader_charges_e": {"Mo1": 0.91, "C2": 0.32, "N6": -1.04, "C7": 0.33, "C11": 0.28, "N15": -1.32, "C16": 0.29}, "work_function_eV": {"clean": 5.07, "with_it": 3.82}, "d_band_centre_of_the_bonded_atoms_when_clean_eV": -0.19, "largest_move_of_a_slab_atom_Å": 0.22, "poses_and_their_eV_above_it_on_the_structures_mesh": [["Mo to 2 Mo and 3 Si; N to 1 Si", 0.0], ["Mo to 1 Mo and 4 Si; N to 1 Si", 0.15]], "structure_Å": "Mo1 0.00 0.00 0.68; C2 -0.51 1.61 3.07; H3 -0.25 2.68 3.04; H4 -1.50 1.49 2.60; H5 -0.59 1.30 4.13; N6 0.50 0.82 2.38; C7 1.82 0.98 2.94; H8 1.80 0.78 4.03; H9 2.19 2.01 2.79; H10 2.53 0.28 2.47; C11 0.25 -2.55 2.23; H12 -0.01 -3.58 2.53; H13 1.19 -2.58 1.66; H14 0.40 -1.94 3.14; N15 -0.84 -1.95 1.43; C16 -2.06 -2.01 2.27; H17 -2.94 -1.62 1.73; H18 -1.91 -1.42 3.19; H19 -2.27 -3.05 2.55; Mo(s) 0.99 -1.14 -1.63; Mo(s) -0.45 1.70 -1.23; Si(s) 2.02 1.07 -0.53; Si(s) -1.14 -2.44 -0.39; Si(s) -2.55 0.32 0.00"}, "run_times": ["a search for a fragment's poses with the learned potential PET-MAD (79 atoms): 819 s on 16 vCPUs (AMD EPYC).", "relaxations with a learned potential, and not DFT (79 atoms): 30 s on one shared H100.", "rev-vdW-DF2 relaxation of a slab, 6 runs (60 to 79 atoms): 35 to 377 s each on 16 vCPUs (AMD EPYC, Intel Xeon).", "rev-vdW-DF2 single point on a slab, with a search for lower electronic states, 3 runs (60 to 79 atoms): 21 to 281 s each on 16 vCPUs (AMD EPYC, Intel Xeon).", "r²SCAN+rVV10 single point on a slab, with a search for lower electronic states, 2 runs (60 to 79 atoms): 94 to 267 s each on 16 vCPUs (Intel Xeon).", "optB88-vdW single point on a slab, with a search for lower electronic states, 2 runs (60 to 79 atoms): 38 to 45 s each on 16 vCPUs (AMD EPYC, Intel Xeon).", "RPBE single point on a slab, with a search for lower electronic states, 2 runs (60 to 79 atoms): 32 to 33 s each on 16 vCPUs (AMD EPYC, Intel Xeon).", "rev-vdW-DF2 force constants of an adsorbate by finite differences in the DFT code, 4 runs (79 atoms): 345 to 1,255 s each on 16 vCPUs (AMD EPYC, Intel Xeon)."]}